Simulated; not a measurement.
{"formula": "C6H6BrNO2", "space_group": "P2_1/c", "property": "orbital make-up of the electronic states", "method": {"name": "r²SCAN+rVV10, with Löwdin's projections of the states", "program": "our DFT code", "known_error": "In our tests on 61 crystals, our DFT code and VASP agreed within 0.05 eV on a centre and 1 point on a share nine times in ten, but another choice of orbitals often changes a share by 10 to 60% of itself, and typically moves a centre by 0.1 eV, or by 0.3 for an early metal's d and 0.7 for a metal's p."}, "notes": ["Our DFT code projects the states on free atoms' orbitals, made orthogonal by Löwdin's method, and our own script averages over energy, so counts and shares are approximate.", "A shell's centre is the mean energy of the middle 80% of its filled states, over all its element's atoms, and its marks are the means around their 10% and 90% points. Its count includes its share of the bonds, so a formally empty shell has one too.", "Energies are from the valence-band top, and states are counted down to −12 eV. A shell may have gaps between its marks, so its centre is a mean and needn't be a level. Weight in a distant band can pull a mark far out, and the centre too.", "The shares of the highest filled and the lowest empty state are means over any states that are degenerate with them. Those within 0.3 eV can differ, since a flatter band nearby can outweigh that state.", "The rest of the states lies in shells that aren't named, such as most elements' outer s, or in no orbital, as between the atoms.", "These states are calculated without spin–orbit coupling, which would split Br 4p.", "The remaining notes are on the crystal's structure and ground state.", "In a crystal of molecules, the gap in r²SCAN+rVV10 was typically 35 to 45% narrower than by G₀W₀ in our tests."], "caution": "Some of these results are doubtful; see the notes after them.", "values": {"filled_shells": {"C 2p": {"electrons_per_atom": 2.5, "centre_eV": -5.32, "lower_mark_eV": -9.4, "upper_mark_eV": -1.8}, "H 1s": {"electrons_per_atom": 0.6, "centre_eV": -6.45, "lower_mark_eV": -10.1, "upper_mark_eV": -3.8}, "O 2p": {"electrons_per_atom": 4.6, "centre_eV": -3.94, "lower_mark_eV": -8.1, "upper_mark_eV": -1.1}, "N 2p": {"electrons_per_atom": 3.4, "centre_eV": -6.9, "lower_mark_eV": -11.0, "upper_mark_eV": -2.8}, "Br 4p": {"electrons_per_atom": 5.7, "centre_eV": -0.27, "lower_mark_eV": -0.7, "upper_mark_eV": 0.0}}, "shares_within_0.3_eV_of_the_valence_band_top_percent": {"Br 4p": 93, "O 2p": 2, "C 2p": 2, "N 2p": 1, "H 1s": 1, "the rest": 1}, "shares_within_0.3_eV_of_the_conduction_band_bottom_percent": {"C 2p": 66, "N 2p": 18, "O 2p": 11, "Br 4p": 1, "the rest": 3}, "shares_of_the_highest_filled_state_percent": {"Br 4p": 96, "C 2p": 2, "O 2p": 1, "the rest": 1}, "shares_of_the_lowest_empty_state_percent": {"C 2p": 65, "N 2p": 18, "O 2p": 12, "Br 4p": 1, "the rest": 3}}, "structure": {"cell": {"a": 6.978, "b": 7.263, "c": 14.785, "beta": 115.06}, "sites": [["C", "4e", 0.2129, 0.098, 0.0749], ["C", "4e", 0.2234, 0.0887, 0.5085], ["C", "4e", 0.2325, 0.5234, 0.9353], ["C", "4e", 0.2365, 0.2211, 0.9991], ["C", "4e", 0.2622, 0.1488, 0.9179], ["C", "4e", 0.2711, 0.233, 0.3467], ["H", "4e", 0.2081, 0.0303, 0.5726], ["H", "4e", 0.2196, 0.6719, 0.9351], ["H", "4e", 0.2618, 0.5389, 0.8043], ["H", "4e", 0.2699, 0.6467, 0.6275], ["H", "4e", 0.272, 0.0024, 0.9076], ["H", "4e", 0.2891, 0.2216, 0.7811], ["O", "4e", 0.1377, 0.1513, 0.1307], ["O", "4e", 0.274, 0.5727, 0.5705], ["N", "4e", 0.2559, 0.0516, 0.3576], ["Br", "4e", 0.2966, 0.681, 0.2451]], "relaxed_in": "r²SCAN+rVV10", "starting_structure": "a measured one from the Crystallography Open Database"}, "ground_state": {"method": "r²SCAN+rVV10", "program": "our DFT code", "energy_above_hull_meV_per_atom": 195, "magnetic_order": "none"}, "notes_on_the_results": {"notes": ["What a shell has below the lowest energy that is counted, as in the 2s bands of N, O and F, is left out, so its count can be short. That limit may run through a band here, so the marks and centres of H 1s and N 2p may depend on it.", "The remaining notes are on the crystal's structure and ground state.", "Its volume ends 6% smaller than in the measured structure from which it began. The calculation leaves out thermal and zero-point expansion."]}, "run_times": {"this_property": ["Our DFT code, r²SCAN+rVV10 single point with density of states (64 atoms, 48 k-points, 320-point k-mesh for the density of states): 85 s on 16 vCPUs (AMD EPYC)."]}}